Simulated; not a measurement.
{"formula": "BaAu2Al2", "space_group": "I4/mmm", "property": "plasma frequency and Fermi velocity", "method": {"name": "r²SCAN", "program": "The DFT code and BoltzTraP2 26.3.1", "known_error": "In our tests on 28 metals, its plasma frequencies missed the measured ones by 13% in the median and were mostly too high, most of all in the magnets Fe and FeSn, at 1.7 and 2.6 times the measured."}, "notes": ["BoltzTraP2 interpolated the bands from 180 irreducible k-points. The sums over the Fermi surface are at 300 K, without spin–orbit coupling. The plasma frequency is Drude's, unscreened. All electrons are taken to have one mean free path λ, which isn't calculated. Correlations that make electrons heavier are left out."], "caution": "The crystal's structure or ground state is in some doubt; see the notes after the results.", "values": {"plasma_frequency_eV": 5.36, "rms_fermi_velocity_1e5_m_per_s": 6.66, "resistivity_times_mean_free_path_1e-16_ohm_m2": 12.6, "lowest_plasma_frequency_eV": 4.6, "highest_plasma_frequency_eV": 5.71, "resistivity_times_mean_free_path_along_best_axis_1e-16_ohm_m2": 10.8, "resistivity_times_mean_free_path_along_worst_axis_1e-16_ohm_m2": 18.5}, "structure": {"cell": {"a": 4.701, "c": 10.627}, "sites": [["Ba", "2a", 0, 0, 0], ["Au", "4d", 0, 0.5, 0.25], ["Al", "4e", 0, 0, 0.3602]], "relaxed_in": "r²SCAN", "starting_structure": "a calculated one from the Open Quantum Materials Database"}, "ground_state": {"method": "r²SCAN", "program": "dft", "energy_above_hull_meV_per_atom": 112, "magnetic_order": "none"}, "notes_on_the_results": {"notes": ["The plasma frequency is 5.71 eV in the ab plane and 4.60 along c, with a root mean square of 5.36. On their own k-mesh, these sums have 0.58 states per eV and atom at the Fermi level.", "The resistivity times λ is 10.8 × 10⁻¹⁶ Ω m² in the ab plane and 18.5 along c, with a harmonic mean of 12.6.", "The remaining notes are on the crystal's structure and ground state.", "Another structure of this formula, one built by analogy with a form of BaPt₂Ga₂, in space group C2/c, lies 112 meV per atom below the crystal."]}, "run_times": {"this_property": ["r²SCAN single point with band energies, 3 runs (5 atoms, 400 k-points): from 9 s (bands at 66 k-points) to 19 s (bands at 320 k-points) on 4 vCPUs (AMD EPYC), summing to 46 s.", "BoltzTraP2, band interpolation and Boltzmann transport, 2 runs (5 atoms, 4 bands): 12 s (66 irreducible k-points) and 13 s (180 irreducible k-points) on 4 vCPUs (AMD EPYC).", "Together these used 4.7 vCPU-minutes."]}}